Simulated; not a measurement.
{"formula": "KSn4(PO4)3", "space_group": "R3c", "property": "piezoelectric response", "method": {"name": "r²SCAN, from the Berry phases and stresses of strained cells, the Born charges and the vibrations at Γ, at 0 K", "program": "dft", "known_error": "In our tests of r²SCAN on three crystals like wurtzite, d₃₃ was 2 to 20% from the measured one, and a soft crystal's coefficients, or those whose electrons' and atoms' parts largely cancel, can be much further off."}, "notes": ["The coefficients are the independent ones of one domain, in Voigt's notation, with x along a and y in the plane of a and b. e is for a held strain, and d for a free crystal. Both change sign in the inverted crystal.", "The values leave out spin–orbit coupling.", "The remaining notes are on the crystal's structure and ground state.", "The gap in r²SCAN is typically 20 to 30% too narrow, by our tests."], "caution": "Some of these results are doubtful; see the notes after them.", "structure": {"cell": {"a": 9.829, "c": 24.57}, "sites": [["K", "6a", 0, 0, -0.0007], ["Sn", "6a", 0, 0, 0.1492], ["Sn", "18b", 0.1593, 0.409, 0.453], ["P", "18b", 0.005, 0.4703, 0.2494], ["O", "18b", 0.0114, 0.4681, 0.6932], ["O", "18b", 0.0381, 0.2504, 0.9137], ["O", "18b", 0.1119, 0.3712, 0.1266], ["O", "18b", 0.1673, 0.4907, 0.2634]], "relaxed_in": "r²SCAN", "starting_structure": "a measured one from the Crystallography Open Database"}, "values": {"largest_longitudinal_e_C_per_m2": null, "largest_longitudinal_d_pC_per_N": null, "largest_shear_d_pC_per_N": null, "size_of_hydrostatic_d_pC_per_N": null, "largest_longitudinal_g_mV_m_per_N": null, "largest_thickness_coupling_k2_percent": null, "largest_shear_thickness_coupling_k2_percent": null, "largest_clamped_film_e31f_C_per_m2": null, "largest_harvesting_figure_GPa": null, "e_C_per_m2": null, "d_pC_per_N": null}, "ground_state": {"method": "r²SCAN", "program": "dft", "energy_above_hull_meV_per_atom": 0, "magnetic_order": "none"}, "notes_on_the_results": {"notes": ["The numbers that follow are only as calculated, and are too unsure to count as results. A small error in the forces would change the coefficients e by more than a quarter, mostly through the vibration at 23 cm⁻¹. That vibration's kinetic energy is 70% Sn and 21% O.", "Piezoelectric stress coefficients, with x along a and y in the plane of a and b: e₁₅ = 0.07, e₂₂ = 0.01, e₃₁ = 0.03 and e₃₃ = 0.03 C/m². Strain coefficients, for a free crystal, as calculated but too unsure to count: d₁₅ = 4.1, d₂₂ = 0.4, d₃₁ = 0.7 and d₃₃ = 0.7 pC/N.", "Elastic constants, with the atoms free and no field: C₁₁ = 35.4, C₁₂ = 3.2, C₁₃ = 6.9, C₃₃ = 32.7, C₄₄ = 15.7 and C₁₄ = −0.3 GPa.", "The longitudinal e is largest in size along (x, y, z) = (0.00, 0.79, 0.61), at +0.08 C/m². Of that, +0.06 comes from the electrons with the atoms held, and +0.02 from the atoms' shifts.", "A plate's most nearly longitudinal thickness vibration has a coupling k² of up to 0.3%, with the plate's normal along (x, y, z) = (0.00, 0.80, 0.60). Along it, the static permittivity with the cell held is 6.8, and the stiffness against stretching is 37 GPa. A shear thickness vibration's k² is up to 0.5%, with the normal along (x, y, z) = (0.00, −1.00, 0.05). Its motion is along (x, y, z) = (0.00, 0.04, 1.00), with an e of 0.07 C/m² in size and a stiffness at zero field of 15.7 GPa. The static permittivity along that normal is 6.7.", "In a film that its substrate holds in the plane, the transverse coefficient e₃₁,f, which is the charge on its faces for a stretch in the plane, is up to 0.04 C/m² in size, with the film's normal along (x, y, z) = (0.00, −0.82, 0.57). The harvesting figure e₃₁,f²/ε is under 0.1 GPa.", "The strain coefficients d are too unsure to count one by one, since together they would change by more than a quarter with C₁₁, C₂₂, … C₆₆ each 1 GPa stiffer and the vibrations stiffer by their likely error. Most of that change comes from the vibrations, the lowest of which is at 21 cm⁻¹. The largest longitudinal d is less sensitive, and is 2.2 pC/N in size, with the field along (x, y, z) = (0.00, 0.81, 0.59). A plate's largest voltage coefficient g is less sensitive, and is 36.2 mV m/N in size, with the field along (x, y, z) = (0.00, 0.81, 0.58). The largest shear coefficient is less sensitive, and is 4.2 pC/N in size, with the field along a. The hydrostatic coefficient, which is the polarisation that an equal pressure on all sides gives, is less sensitive, and is 2.1 pC/N in size. The least principal strain coefficient for a field along the polar axis is too unsure to count as a result, since a small error in the forces would change it by more than a quarter.", "No total e here reaches 0.1 C/m², and two programs' values can differ by 0.02 C/m², so e and the figures that follow from it are rough.", "Those oversensitive figures came out as follows: the least principal strain coefficient 0.7 pC/N."]}, "run_times": {"this_property": ["r²SCAN DFPT Γ-point phonons, permittivity and Born charges with their ground state (40 atoms, 16 k-points, further k-points of its own for the field's response): 5.3 min on 16 vCPUs (Intel Xeon).", "r²SCAN single point with Berry-phase polarisation (40 atoms, 3×3×3 k-mesh): 46 s on 4 vCPUs (Intel Xeon).", "r²SCAN single point with Berry-phase polarisation, 4 runs (40 atoms, 3×3×3 k-mesh): 27 to 34 s each on 16 vCPUs (Intel Xeon), summing to 1.9 min.", "Together these used 2.0 vCPU-hours."]}}